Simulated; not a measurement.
{"formula": "CsMnSb", "space_group": "P4/nmm", "property": "effective masses", "method": {"name": "r²SCAN+rVV10 without spin–orbit coupling or phonons, as the bare bands' conductivity masses, averaged over each edge's carriers at 300 K", "program": "The DFT code and BoltzTraP2 26.3.1", "known_error": "We have no test on magnets, whose masses depend strongly on the functional."}, "notes": ["A carrier's mass is the harmonic mean over directions.", "The distance to the next band is the least at one k-point, among the states within 0.1 eV of the edge.", "Spin–orbit coupling on its heavy atoms can change the masses markedly.", "Spin–orbit coupling splits a degenerate valence top, and can make the holes' density-of-states mass lighter.", "The moments are held in their order, which a real crystal may have lost at 300 K. Another order, even of nearly the same energy, can halve or double a heavy mass.", "Values are capped at 50 mₑ. A heavier mass is only rough, and the interpolation's noise can make it far too light.", "The remaining notes are on the crystal's structure and ground state.", "Without a U, the gap in r²SCAN+rVV10 of a compound with moments on an open d shell can be several times too narrow.", "With spin–orbit coupling a gap in r²SCAN+rVV10 is usually too narrow, so it needn't be nearer the real one than the gap without.", "r²SCAN+rVV10 can choose the wrong magnetic order, or give one to a crystal that really has none."], "structure": {"origin_choice": 2, "cell": {"a": 4.726, "c": 8.914}, "sites": [["Cs", "2c", 0.25, 0.25, 0.358], ["Mn", "2a", 0.75, 0.25, 0], ["Sb", "2c", 0.25, 0.25, 0.8306]], "relaxed_in": "r²SCAN+rVV10", "starting_structure": "a calculated one from the Materials Project"}, "values": {"electron_mass_mₑ": 0.49, "electron_masses_by_direction_mₑ": {"in the ab plane": 0.38, "along c": 1.2}, "electron_density_of_states_mass_mₑ": 0.53, "effective_density_of_conduction_states_at_300_K_per_cm3": 9.6e+18, "distance_to_the_next_conduction_band_of_its_spin_eV": 0.01, "hole_mass_mₑ": 0.83, "hole_masses_by_direction_mₑ": {"in the ab plane": 0.56, "along c": "over 50"}, "hole_density_of_states_mass_mₑ": 2.5, "effective_density_of_valence_states_at_300_K_per_cm3": 9.6e+19, "distance_to_the_next_valence_band_of_its_spin_eV": 0.0}, "ground_state": {"method": "r²SCAN+rVV10", "program": "dft", "energy_above_hull_meV_per_atom": 0, "magnetic_order": "antiferromagnetic"}, "notes_on_the_results": {"notes": ["Holes: 0.56 mₑ in the ab plane and 54 along c, with a harmonic mean of 0.83. Their density-of-states mass, with all bands and valleys, is 2.45 mₑ. Two bands of one spin meet at the edge, to within 5 meV.", "The magnetic cell is twice as large as the crystal's primitive cell. That folds the bands, so the next band can be the same one, brought from another wavevector."]}, "run_times": {"this_property": ["r²SCAN+rVV10 single point with band energies, 6 runs (12 atoms, 128 k-points, spin-polarised): from 19 s (bands at 26 k-points) to 53 s (bands at 320 k-points) on 16 vCPUs (AMD EPYC), summing to 3.4 min.", "BoltzTraP2, band interpolation and Boltzmann transport (12 atoms, 16 bands, 407 irreducible k-points): 10 s on 4 vCPUs (AMD EPYC).", "Together these used 55 vCPU-minutes."]}}